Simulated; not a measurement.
{"formula": "Ag2Au7Ge2", "space_group": "Immm", "property": "plasma frequency and Fermi velocity", "method": {"name": "r²SCAN", "program": "The DFT code and BoltzTraP2 26.3.1", "known_error": "In our tests on 28 metals, its plasma frequencies missed the measured ones by 13% in the median and were mostly too high, most of all in the magnets Fe and FeSn, at 1.7 and 2.6 times the measured."}, "notes": ["BoltzTraP2 interpolated the bands from 3534 irreducible k-points. The sums over the Fermi surface are at 300 K, without spin–orbit coupling. The plasma frequency is Drude's, unscreened. All electrons are taken to have one mean free path λ, which isn't calculated. Correlations that make electrons heavier are left out."], "values": {"plasma_frequency_eV": 5.59, "rms_fermi_velocity_1e5_m_per_s": 8.6, "resistivity_times_mean_free_path_1e-16_ohm_m2": 14.3, "lowest_plasma_frequency_eV": 5.56, "highest_plasma_frequency_eV": 5.65, "resistivity_times_mean_free_path_along_best_axis_1e-16_ohm_m2": 14.1, "resistivity_times_mean_free_path_along_worst_axis_1e-16_ohm_m2": 14.7}, "structure": {"cell": {"a": 3.633, "b": 8.758, "c": 12.484}, "sites": [["Ag", "4i", 0, 0, 0.1971], ["Au", "2b", 0, 0.5, 0.5], ["Au", "4j", 0.5, 0, 0.381], ["Au", "8l", 0, 0.2534, 0.3402], ["Ge", "4g", 0, 0.247, 0]], "relaxed_in": "r²SCAN", "starting_structure": "a calculated one from the Alexandria database"}, "ground_state": {"method": "r²SCAN", "program": "dft", "energy_above_hull_meV_per_atom": 95, "magnetic_order": "none"}, "notes_on_the_results": {"notes": ["The plasma frequency is 5.65 eV along c, 5.56 along b and 5.56 along a, with a root mean square of 5.59. On their own k-mesh, these sums have 0.29 states per eV and atom at the Fermi level.", "The resistivity times λ is 14.1 × 10⁻¹⁶ Ω m² along b, 14.2 along c and 14.7 along a, with a harmonic mean of 14.3."]}, "run_times": {"this_property": ["r²SCAN single point with band energies, 14 runs (11 atoms, 288 k-points): from 10 s (bands at 78 k-points) to 51 s (bands at 706 k-points) on 16 vCPUs, summing to 5.3 min.", "BoltzTraP2, band interpolation and Boltzmann transport, 4 runs (11 atoms): from 8 s (4 bands, 78 irreducible k-points) to 16 s (6 bands, 1,272 irreducible k-points) on 4 vCPUs (AMD EPYC), summing to 45 s.", "BoltzTraP2, band interpolation and Boltzmann transport (11 atoms, 6 bands, 3,534 irreducible k-points): 46 s on 32 vCPUs (AMD EPYC).", "Together these used 1.9 vCPU-hours."]}}